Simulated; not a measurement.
{"formula": "KLuBeF6", "space_group": "P2_1/m", "property": "refractive index and optical absorption", "method": {"name": "r²SCAN by independent particles, moved to HSE06's gap, without excitons, local fields, phonons or spin–orbit coupling", "program": "dft", "known_error": "In our tests on 54 crystals with direct gaps over 1.2 eV, it missed the refractive index measured below the gap by 3% on average, while Abbe numbers were about a quarter too high, and absorption near the edge was often only half the measured."}, "notes": ["r²SCAN puts lutetium's filled 4f level too high, so it may form the valence top here or mix into it, where a real crystal's doesn't.", "The onsets rest on HSE06's gap, which is too narrow in such halides, and leave out excitons, which lower a real edge and so take back part of that error. In our tests on five, that gap lay from 1.5 eV under the measured edge of absorption to 0.3 above it.", "The remaining notes are on the crystal's structure and ground state.", "r²SCAN puts Lu's filled 4f levels above fluorine's 2p band, so a fluoride's gap can be too narrow in r²SCAN. In our tests two Lu fluorides' gaps lay 1.2 to 1.3 eV under those with Y in place of Lu, against 0.2 to 0.3 in HSE06.", "The gap of a halide in r²SCAN is typically 25 to 35% too narrow, by our tests."], "structure": {"cell": {"a": 6.289, "b": 5.725, "c": 6.892, "beta": 112.96}, "sites": [["K", "2e", 0.0695, 0.25, 0.2072], ["Lu", "2e", 0.3873, 0.25, 0.8217], ["Be", "2e", 0.7672, 0.25, 0.5369], ["F", "2e", 0.552, 0.25, 0.5879], ["F", "2e", 0.9891, 0.25, 0.7435], ["F", "4f", 0.2291, 0.5329, 0.5963], ["F", "4f", 0.3221, 0.5017, 0.0379]], "relaxed_in": "r²SCAN", "starting_structure": "a calculated one from the Materials Project"}, "values": {"refractive_index_at_long_wavelengths": 1.45, "electronic_permittivity": 2.1, "refractive_index_at_589_nm": 1.45, "refractive_index_at_589_nm_by_polarisation": {"at 50° from a": 1.45, "at 27° from c": 1.45, "along b": 1.46}, "birefringence_at_long_wavelengths": 0.012, "birefringence_at_589_nm": 0.012, "abbe_number": 130, "onset_of_direct_absorption_at_1_per_μm_eV": 10.27, "onset_above_band_gap_eV": 0.46, "onset_of_direct_absorption_at_10_per_μm_eV": 10.96, "direct_absorption_at_589_nm_per_μm": 0, "efficiency_of_an_ideal_solar_cell_0.5_μm_thick_by_direct_absorption_percent": 0.0}, "ground_state": {"method": "r²SCAN", "program": "dft", "energy_above_hull_meV_per_atom": 0, "magnetic_order": "none"}, "notes_on_the_results": {"notes": ["Every transition is moved up by 2.08 eV, which makes the least direct gap 9.97 eV, as in HSE06. The band gap in HSE06 is 9.81 eV, and without phonons nothing is absorbed between the two.", "The transition across r²SCAN's least direct gap, at Γ, is forbidden or nearly so: its Kane energy 2|p|²/m is under 0.01 eV. The first transition at that point whose mean Kane energy is 1 eV or more lies 0.80 eV higher.", "Direct absorption that is under 1 per μm, but can still matter in a thick piece, begins at the least direct gap of 9.97 eV.", "Some polarisation reaches 1 per μm at 10.13 eV, and at 10.86 eV all of them do, a spread of 0.73 eV. The first polarisation lies along b and the last at 33° from c, 90° apart.", "Up to 17 eV, the mean ε₂, smoothed by 0.1 eV, has peaks of 0.99 at 11.3 eV, 2.2 at 12.5 eV, 2.6 at 13.6 eV and 2.9 at 14.6 eV."]}, "run_times": {"this_property": ["HSE06 single point with band energies (18 atoms, 24 k-points, bands at 4 k-points): 50 s on 16 vCPUs (AMD EPYC).", "r²SCAN single point with independent-particle optics (18 atoms, 72 k-points, 36-point k-mesh for the optics, 150 bands, k·p interpolation between the k-points): 76 s on 4 vCPUs (Intel Xeon).", "r²SCAN single point with independent-particle optics (18 atoms, 72 k-points, 1 k-point for the optics, 52 empty bands): 31 s on 4 vCPUs (Intel Xeon).", "Together these used 20 vCPU-minutes."]}}